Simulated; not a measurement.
{"formula": "SrYMnS4", "space_group": "P-1", "property": "electric field gradients and quadrupole couplings", "method": {"name": "r²SCAN", "program": "dft", "known_error": "In our tests on 74 crystals, none a known magnet or with a U, 83 quadrupole couplings lay typically 10% from the measured ones, but small ones can be far off, and in four salts with nearly degenerate d orbitals Fe's Mössbauer splittings were mostly 1.6 to 3 times too large."}, "notes": ["The gradients are for atoms at rest. Vzz is the tensor's principal value of largest size. A coupling is the size of eQVzz/h, for the isotope's tabulated quadrupole moment Q (Stone, IAEA, INDC(NDS)-0833, 2021). A site's number counts its element's sites in the structure's order.", "The gradients are those of the magnetic state, whose order, uneven filling of the orbitals or slight distortion can give a site a gradient or an asymmetry that the structure's symmetry forbids. Where it makes a site's atoms differ, the largest is given. An NQR line leaves out the hyperfine field of that order, which would split it.", "The remaining notes are on the crystal's structure and ground state.", "r²SCAN can choose the wrong magnetic order, or give one to a crystal that really has none."], "caution": "Some of these results are doubtful; see the notes after them.", "values": {"sites": {"Sr": {"Vzz_1e21_V_per_m2": 3.6, "asymmetry": 0.71, "isotope": "87Sr", "quadrupole_coupling_size_MHz": 26.6, "highest_NQR_line_MHz": 4.24}, "Y": {"Vzz_1e21_V_per_m2": 5.84, "asymmetry": 0.74}, "Mn": {"Vzz_1e21_V_per_m2": 4.96, "asymmetry": 0.44, "Vzz_axis": "towards a neighbouring S", "isotope": "55Mn", "quadrupole_coupling_size_MHz": 39.6, "highest_NQR_line_MHz": 11.5}, "S1": {"Vzz_1e21_V_per_m2": 8.4, "asymmetry": 0.23, "isotope": "33S", "quadrupole_coupling_size_MHz": 14.1, "highest_NQR_line_MHz": 7.11}, "S2": {"Vzz_1e21_V_per_m2": -4.8, "asymmetry": 0.98, "isotope": "33S", "quadrupole_coupling_size_MHz": 8.05, "highest_NQR_line_MHz": 4.62}, "S3": {"Vzz_1e21_V_per_m2": 5.11, "asymmetry": 0.69, "isotope": "33S", "quadrupole_coupling_size_MHz": 8.57, "highest_NQR_line_MHz": 4.61}, "S4": {"Vzz_1e21_V_per_m2": 6.55, "asymmetry": 0.59, "isotope": "33S", "quadrupole_coupling_size_MHz": 11.0, "highest_NQR_line_MHz": 5.81}}}, "structure": {"cell": {"a": 6.457, "b": 6.79, "c": 7.985, "alpha": 105.35, "beta": 91.57, "gamma": 103.15}, "sites": [["Sr", "2i", 0.2034, 0.2751, 0.4492], ["Y", "2i", 0.1873, 0.2795, 0.9419], ["Mn", "2i", 0.3562, 0.798, 0.8299], ["S", "2i", 0.0323, 0.5399, 0.7789], ["S", "2i", 0.2325, 0.9784, 0.6526], ["S", "2i", 0.2703, 0.9848, 0.1116], ["S", "2i", 0.494, 0.4927, 0.2176]], "relaxed_in": "r²SCAN", "starting_structure": "a calculated one from the Alexandria database"}, "ground_state": {"method": "r²SCAN", "program": "dft", "energy_above_hull_meV_per_atom": 86, "magnetic_order": "antiferromagnetic"}, "notes_on_the_results": {"notes": ["By Löwdin's projections, Mn's d orbitals hold 5.39 electrons, and dxy + dx²−y² − (dxz + dyz)/2 − dz² is +0.19, with z along the axis of Vzz. These counts move charge from anions to cations, so they compare only between sites with like neighbours, and to about 0.03 electron. A positive imbalance makes Vzz more positive, but uneven p orbitals, which aren't counted, often outweigh it.", "Where the asymmetry is near 1, Vzz's sign and axis say little.", "The remaining notes are on the crystal's structure and ground state.", "The crystal's relaxation began in space group P2_1/m with 14 atoms in the primitive cell, and didn't keep that symmetry.", "Without a U, the gap in r²SCAN of a compound with moments on an open d shell can be several times too narrow."]}, "run_times": {"this_property": ["r²SCAN single point with electric field gradients (28 atoms, 60 k-points, spin-polarised): 5.5 min on 4 vCPUs (Intel Xeon).", "r²SCAN single point (28 atoms, 60 k-points, spin-polarised): 6.9 min on 4 vCPUs (Intel Xeon).", "Together these used 49 vCPU-minutes."]}}